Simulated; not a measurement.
{"formula": "Mg2SiSe4", "space_group": "Pnma", "property": "surface energy and band edges", "of": {"face": "(2 1 1)", "terminations": ["2 Se, with half a plane of Mg at 0.25 Å, half a plane of Se at 0.50 Å, SiSe at 0.92 Å and Mg at 1.12 Å beneath it as cut", "Se, with half a plane of Se at 0.54 Å, half a plane of Mg at 0.79 Å and SiSe at 1.45 Å beneath it as cut"]}, "method": {"name": "r²SCAN on a slab", "program": "dft"}, "notes": ["The cut isn't flat, but goes round some atoms.", "The cut breaks 9.6 Mg–Se (2.69 to 2.76 Å) and 1.2 Si–Se (2.25 to 2.29 Å) bonds per nm², for the two new faces together.", "The slab's two sides differ, so its energy and stress are their means, and any pair of numbers is in the order of the terminations.", "The slab is bare and stoichiometric. A learned potential (PET-OMat) chose its cut.", "The remaining notes are on the crystal's structure and ground state.", "The gap in r²SCAN is typically 20 to 30% too narrow, by our tests."], "caution": "Some of these results are doubtful; see the notes after them.", "values": {"mean_surface_energy_J_per_m2": null, "ionisation_energy_eV": null, "electron_affinity_eV": null}, "structure": {"cell": {"a": 13.405, "b": 7.831, "c": 6.254}, "sites": [["Mg", "4a", 0, 0, 0], ["Mg", "4c", 0.2318, 0.25, 0.4939], ["Si", "4c", 0.4111, 0.25, 0.9045], ["Se", "4c", 0.0677, 0.25, 0.7431], ["Se", "4c", 0.4076, 0.25, 0.2646], ["Se", "8d", 0.1673, 0.5212, 0.2491]], "relaxed_in": "r²SCAN", "starting_structure": "a calculated one from the Materials Project", "slab": {"atoms": 140, "thickness_A": 19.7, "surface_cell": {"a": 10.02, "b": 16.74, "gamma": 97.6}}}, "ground_state": {"method": "r²SCAN", "program": "dft", "energy_above_hull_meV_per_atom": 0, "magnetic_order": "none"}, "notes_on_the_results": {"notes": ["As cut, the slab has an electric field inside, from a polar cut or from charge that passes between its sides, and it wasn't relaxed. Another termination of this face needn't have one. Such a field tilts a slab's levels, and makes its energy depend on its thickness. So its figures are unreliable, and none is given as a value."], "on_the_method": {"known_error": "None applies, since it gives no value."}}, "run_times": {"this_property": ["The learned potential PET-OMat, first guess at the structure, which DFT may not use (28 atoms): 10 s on 4 vCPUs (AMD EPYC).", "The learned potential PET-OMat, screening and relaxations of candidate slabs, 4 runs (at most 128 atoms): from 98 s (1 face) to 7.4 min (13 faces) on 16 vCPUs (AMD EPYC), summing to 13 min.", "r²SCAN relaxation in a fixed cell, 6 runs (cell with vacuum): from 19 s (28 atoms, 9 k-points, 4 steps) to 4.6 min (168 atoms, 4 k-points, 6 steps) on 16 vCPUs (AMD EPYC), summing to 12 min.", "r²SCAN single point, 6 runs (28 atoms): from 26 s (20 k-points) to 47 s (12 k-points, cell with vacuum) on 4 vCPUs (AMD EPYC), summing to 3.5 min.", "r²SCAN single point, 12 runs: from 28 s (84 atoms, 2 k-points, cell with vacuum) to 10 min (140 atoms, 24 k-points, cell with vacuum) on 16 vCPUs (AMD EPYC), summing to 34 min.", "r²SCAN single point with band energies, 3 runs (cell with vacuum): from 78 s (56 atoms, 12 k-points, bands at 16 k-points) to 7.6 min (168 atoms, 4 k-points, bands at 14 k-points) on 16 vCPUs (AMD EPYC), summing to 16 min.", "r²SCAN single point with band energies (28 atoms, 18 k-points, bands at 1 k-point): 23 s on 4 vCPUs (AMD EPYC).", "HSE06 single point (28 atoms, 18 k-points): 25 s on 32 vCPUs (AMD EPYC).", "HSE06 single point, 3 runs (cell with vacuum): from 35 s (28 atoms, 4 k-points) to 2.6 min (112 atoms, 1 k-point) on 16 vCPUs (AMD EPYC), summing to 5.6 min.", "Together these used 22 vCPU-hours.", "These runs were for 5 cuts of its faces together."]}}